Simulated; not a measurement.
{"formula": "CaAl2As2O7", "space_group": "R32", "property": "piezoelectric response", "method": {"name": "r²SCAN, from the Berry phases and stresses of strained cells, the Born charges and the vibrations at Γ, at 0 K", "program": "dft", "known_error": "In our tests of r²SCAN on three crystals like wurtzite, d₃₃ was 2 to 20% from the measured one, and a soft crystal's coefficients, or those whose electrons' and atoms' parts largely cancel, can be much further off."}, "notes": ["The coefficients are the independent ones of one domain, in Voigt's notation, with x along a and y in the plane of a and b. e is for a held strain, and d for a free crystal. Both change sign in the inverted crystal.", "The remaining notes are on the crystal's structure and ground state.", "The gap in r²SCAN is typically 20 to 30% too narrow, by our tests."], "structure": {"cell": {"a": 5.112, "c": 22.973}, "sites": [["Ca", "3a", 0, 0, 0], ["Al", "6c", 0, 0, 0.4262], ["As", "6c", 0, 0, 0.2293], ["O", "3b", 0, 0, 0.5], ["O", "18f", 0.0134, 0.3859, 0.9352]], "relaxed_in": "r²SCAN", "starting_structure": "a calculated one from the Open Quantum Materials Database"}, "values": {"largest_longitudinal_e_C_per_m2": 0.23, "largest_longitudinal_d_pC_per_N": 2.8, "largest_shear_d_pC_per_N": 5.7, "size_of_hydrostatic_d_pC_per_N": 0.0, "largest_longitudinal_g_mV_m_per_N": 40.0, "largest_thickness_coupling_k2_percent": 0.5, "largest_shear_thickness_coupling_k2_percent": 1.8, "largest_clamped_film_e31f_C_per_m2": 0.34, "largest_harvesting_figure_GPa": 1.6, "e_C_per_m2": {"e11": 0.23, "e14": 0.03}, "d_pC_per_N": {"d11": 2.8, "d14": 0.1}, "elastic_constants_GPa": {"C11": 154, "C12": 74.6, "C13": 30.1, "C33": 120, "C44": 16.1, "C14": 4.2}}, "ground_state": {"method": "r²SCAN", "program": "dft", "energy_above_hull_meV_per_atom": 18, "magnetic_order": "none"}, "notes_on_the_results": {"notes": ["The longitudinal e is largest in size along a, at +0.23 C/m². Of that, −0.39 comes from the electrons with the atoms held, and +0.62 from the atoms' shifts, to which the vibration at 703 cm⁻¹ (69% O and 31% Al, by kinetic energy) gives +0.31.", "A plate's most nearly longitudinal thickness vibration has a coupling k² of up to 0.5%, with the plate's normal along a. Along it, the static permittivity with the cell held is 7.9, and the stiffness against stretching is 154 GPa. A shear thickness vibration's k² is up to 1.8%, with the normal along (x, y, z) = (0.00, 1.00, 0.01). Its motion is along (x, y, z) = (1.00, 0.00, 0.00), with an e of 0.23 C/m² in size and a stiffness at zero field of 39.9 GPa. The static permittivity along that normal is 7.9.", "In a film that its substrate holds in the plane, the transverse coefficient e₃₁,f, which is the charge on its faces for a stretch in the plane, is up to 0.34 C/m² in size, with the film's normal along a. With that normal, e₃₁,f is −0.34 C/m² for a stretch along (x, y, z) = (0.00, 1.00, −0.07), against −0.04 for one across that. Of the −0.34, +0.57 comes from the electrons with the atoms held, and −0.91 from the atoms' shifts, to which the vibration at 703 cm⁻¹ (69% O and 31% Al, by kinetic energy) gives −0.46. The harvesting figure e₃₁,f²/ε is up to 1.6 GPa, with the normal along a, where the film's relative permittivity is 7.9.", "In size, the largest longitudinal d is 2.8 pC/N, along a. The largest voltage coefficient g of a plate with electrodes on its faces, which is d over the free crystal's permittivity, both along its normal, is 40.0 mV m/N, along a. The largest shear coefficient of any cut is 5.7 pC/N in size, with the field along (x, y, z) = (0.00, 1.00, 0.01), and the shear in a plane that contains the field. The crystal isn't polar, so an equal pressure on all sides gives no polarisation."]}, "run_times": {"this_property": ["r²SCAN DFPT Γ-point phonons, permittivity and Born charges with their ground state (12 atoms, 49 k-points, further k-points of its own for the field's response): 20 s on 16 vCPUs (AMD EPYC).", "r²SCAN single point with Berry-phase polarisation, 5 runs (12 atoms, 5×5×5 k-mesh): 12 to 21 s each on 4 vCPUs (AMD EPYC), summing to 85 s.", "Together these used 11 vCPU-minutes."]}}